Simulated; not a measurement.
{"formula": "In4AsP3", "space_group": "P-43m", "property": "phonon-limited carrier mobility", "of": {"carriers": "electrons"}, "method": {"name": "Iterated Boltzmann equation with all phonons and electron–phonon matrix elements in PBEsol at the structure given, dipoles and quadrupoles included, on bands that our own script fitted to HSE06's, without spin–orbit coupling", "program": "ABINIT 10.8.3, and our DFT code for HSE06's bands", "known_error": "It leaves out defects, dopants and two-phonon scattering, and in our tests on ten mobilities it gave 0.7 to 3.2 times the measured value, and typically 1.7 times."}, "notes": ["The mobility is the ordered model's. Order can split the bands' edges, and scattering by disorder is left out, so the disordered alloy's may be several times lower."], "caution": "Some of these results are doubtful; see the notes after them.", "values": {"drift_mobility_300K_cm2_per_V_s": 7400, "weighted_mobility_300K_cm2_per_V_s": 150, "diffusion_coefficient_300K_cm2_per_s": 190, "momentum_relaxation_time_300K_fs": 330, "acoustic_branches_share_of_resistance_to_nearest_5_percent": 0, "conductivity_mass_300K_in_electron_masses": 0.079, "density_of_states_mass_of_all_valleys_300K_in_electron_masses": 0.073, "effective_density_of_states_300K_1e19_per_cm3": 0.049, "modelled_seebeck_coefficient_at_1e18_per_cm3_300K_microvolt_per_K": -130, "modelled_highest_power_factor_300K_microwatt_per_cm_K2": 18, "electronic_permittivity": 10.1, "static_permittivity": 13.0, "highest_phonon_energy_meV": 41}, "structure": {"cell": {"a": 5.934}, "sites": [["In", "4e", 0.2539, 0.2539, 0.2539], ["As", "1a", 0, 0, 0], ["P", "3c", 0, 0.5, 0.5]], "relaxed_in": "r²SCAN+rVV10", "starting_structure": "an ordered model of a disordered alloy, made by putting other elements into a structure from the Materials Project or the Crystallography Open Database and relaxing it with the learned potential PET-OMat"}, "ground_state": {"method": "r²SCAN+rVV10", "program": "our DFT code", "energy_above_hull_meV_per_atom": 4, "magnetic_order": "none"}, "notes_on_the_results": {"notes": ["The electrons lie in one valley at Γ.", "The permittivities are PBEsol's, with its gap widened by 0.85 eV, as much as HSE06 widens it between PBEsol's edges. 1/ε∞ − 1/ε₀, together with the polar phonons' energy, sets how strongly those of long wavelength scatter. At shorter wavelengths the scattering keeps more of PBEsol's own screening.", "The Seebeck coefficient and the power factor are from a model with these carriers alone, in which the conductivity is a power of the energy, fitted to the Boltzmann equation's solution. The power factor is the highest within the doping that the model covers, at about 6 × 10¹⁷ per cm³. The model leaves out scattering by dopants, screening by their carriers, and phonon drag. In our tests on 19 samples of seven crystals, within the doping that it covers, the model gave 0.3 to 1.4 times the measured Seebeck coefficients, and typically 0.8 times. It gave 1.2 to 6 times four measured power factors.", "With PBEsol's own bands (conductivity mass 0.035 mₑ) and electronic permittivity (12.7), the mobility would be about 4.5 times as high. With a third as many wavevectors for the carriers, the mobility changes by under 2%.", "PBEsol's direct gap at the edge is only 0.30 eV, so it mixes the valence and conduction states too much, which tends to make the mobility too high.", "The remaining notes are on the crystal's structure and ground state.", "At its size, the gap in r²SCAN+rVV10 is typically 20 to 40% too narrow, by our tests, and can be under half the real one."]}, "run_times": {"this_property": ["ABINIT, PBEsol search for band valleys with its ground state (8 atoms): 3.5 min on 32 vCPUs (Intel Xeon).", "ABINIT, PBEsol DFPT electron–phonon coupling with its ground state and iterative Boltzmann mobilities (8 atoms, 3×3×3 q-mesh, k-meshes up to 108×108×108 near the band edge): 49 min on 60 vCPUs (AMD EPYC)."]}}